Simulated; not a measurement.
{"formula": "Rb2Bi2NpS6", "space_group": "C2/m", "property": "relaxed structure and formation energy", "method": {"name": "r²SCAN+rVV10", "program": "dft", "known_error": "On compounds of Pa to Cm in our tests, with or without rVV10, it missed over 50 measured formation enthalpies by 0.07 to 0.08 eV per atom and 147 volumes by 2.2% on average."}, "notes": ["A learned potential took the relaxation's first steps, and DFT finished it. No distortion of lower symmetry was looked for, except any that an order of spins or orbitals brings, so the crystal may be unstable against one.", "The values with spin–orbit coupling rest on a further run, with no atom moved and the spins started along c. All the others leave it out. With Pa to Cm we haven't tested the coupling's effect on the formation energy against measurement, and it can differ much between functionals and between programs.", "The hull is built from a list of measured and predicted phases of these elements, in the same method. Most of those were relaxed by a learned potential and then loosely by DFT, which in a few left the potential's cell as it was.", "In our tests the cohesive energies of Th to Cm missed by up to 1 eV per atom.", "Without spin–orbit coupling, which lowers free atoms of Tl, Pb, Bi and Po, the cohesive energy is too high.", "A label such as S1 counts that element's sites, in the structure's order.", "The formation energy is relative to bcc Rb, rhombohedral Bi, α-Np and orthorhombic S₈.", "Our list of phases has no other structure of this formula, so none was compared.", "A partly filled 5f shell has several states in r²SCAN, and a calculation can end in one that is up to 0.1 eV per atom above the lowest, with another gap and another ranking of the magnetic orders.", "The moments on neptunium are the spins alone, without the orbital moment, which opposes the spin and is usually as large or larger. The real moments on neptunium, and their order, may be quite different, or they may vanish.", "Neptunium has no stable isotope, so this crystal is radioactive.", "With spin–orbit coupling a gap in r²SCAN+rVV10 is usually too narrow, so it needn't be nearer the real one than the gap without.", "r²SCAN+rVV10 can choose the wrong magnetic order, or give one to a crystal that really has none."], "structure": {"cell": {"a": 7.05, "b": 12.177, "c": 8.133, "beta": 107.47}, "sites": [["Rb", "4g", 0, 0.1713, 0], ["Bi", "4h", 0, 0.3326, 0.5], ["Np", "2c", 0, 0, 0.5], ["S", "4i", 0.2505, 0, 0.3059], ["S", "8j", 0.2274, 0.1611, 0.6943]], "relaxed_in": "r²SCAN+rVV10", "before_relaxation": {"source": "a calculated one from the Alexandria database", "space_group": "C2/m", "cell": {"a": 7.134, "b": 12.29, "c": 8.256, "beta": 107.45}, "sites": [["Rb", "4g", 0, 0.1712, 0], ["Bi", "4h", 0, 0.3323, 0.5], ["Np", "2c", 0, 0, 0.5], ["S", "4i", 0.2481, 0, 0.3097], ["S", "8j", 0.2252, 0.1609, 0.6907]]}}, "values": {"formation_energy_eV_per_atom": -1.196, "energy_above_hull_meV_per_atom": 0, "cohesive_energy_eV_per_atom": 3.93, "band_gap_eV": 1.37, "gap_is_direct": true, "least_direct_gap_eV": 1.37, "density_g_per_cm3": 5.08, "volume_Å3_per_atom": 30.27, "magnetic_order": "antiferromagnetic", "kind_of_order_is_decided_in_this_method": true, "net_moment_μB_per_formula_unit": 0.0, "formation_energy_with_spin_orbit_eV_per_atom": -1.127, "band_gap_with_spin_orbit_eV": 1.26, "dimensions_of_bonding": 3, "is_polar": false, "nearest_neighbours_Å": {"Np–S": 2.7, "Bi–S": 2.81, "Rb–S": 3.32}, "neighbours": {"Rb": "6 S (2 at 3.32 and 4 at 3.34 Å)", "Bi": "6 S (2 at 2.81, 2 at 2.83 and 2 at 2.84 Å) [BiS₆ octahedron, angles 83 to 95°]", "Np": "6 S (2 at 2.70 and 4 at 2.72 Å) [NpS₆ octahedron]", "S1": "1 Np at 2.70 Å, 2 Bi at 2.84 Å and 2 Rb at 3.32 Å", "S2": "1 Np at 2.72 Å, 2 Bi at 2.81 and 2.83 Å and 2 Rb at 3.34 Å"}, "lowest_mixture_of_other_formulas": [{"formula": "Rb3Bi3NpS8", "space_group": "R-3m", "share_of_atoms": 0.871, "formation_energy_eV_per_atom": -1.124, "structure_is_from": "Alexandria"}, {"formula": "Np3S5", "space_group": "Pnma", "share_of_atoms": 0.061, "formation_energy_eV_per_atom": -2.07, "structure_is_from": "the Materials Project"}, {"formula": "RbNp2S6", "space_group": "Immm", "share_of_atoms": 0.045, "formation_energy_eV_per_atom": -1.56, "structure_is_from": "OQMD"}, {"formula": "RbBi3S5", "space_group": "C2/m", "share_of_atoms": 0.023, "formation_energy_eV_per_atom": -0.678, "structure_is_by_analogy": true}], "energy_above_that_mixture_meV_per_atom": -5}, "notes_on_the_results": {"notes": ["Through its 6 S, Bi shares edges with 3 Bi and 3 Np. Through its 6 S, Np shares edges with 6 Bi. That count leaves out Rb.", "The relaxed crystal is itself among the listed phases, one from Alexandria.", "Its gap is called direct or indirect in the zone of the magnetic cell, which is twice as large as the crystal's primitive cell and folds its bands. r²SCAN puts the filled 5f levels of neptunium too high and the empty ones too low, so the real gap may be much wider than r²SCAN's."]}, "run_times": {"relaxation_and_ground_state": ["The learned potential PET-OMat, first guess at the structure, which DFT may not use (11 atoms): 8 s on 4 vCPUs (AMD EPYC).", "r²SCAN+rVV10 single point, 7 runs (11 atoms): from 20 s (3×3×3 k-mesh, spin-polarised, light settings) to 97 s (30 k-points, spin-polarised) on 4 vCPUs, summing to 6.7 min.", "r²SCAN+rVV10 single point, 7 runs (spin-polarised): from 17 s (22 atoms, 12 k-points, light settings) to 8.4 min (22 atoms, 72 k-points) on 16 vCPUs (Intel Xeon), summing to 15 min.", "r²SCAN+rVV10 relaxation, 2 runs (spin-polarised): 2.8 min (22 atoms, 18 k-points, 4 steps) and 2.8 min (11 atoms, 30 k-points, 6 steps) on 16 vCPUs (Intel Xeon).", "r²SCAN+rVV10 single point with band energies, 4 runs (22 atoms, spin-polarised): from 5.0 min (12 k-points, bands at 13 k-points) to 13 min (72 k-points, bands at 101 k-points) on 16 vCPUs (Intel Xeon), summing to 32 min.", "r²SCAN+rVV10+SOC single point with band energies, 2 runs (22 atoms, 12 k-points): 8.5 min (bands at 13 k-points) and 67 min (with a search for the band edges over many further k-points) on 16 vCPUs (Intel Xeon).", "Together these used 35 vCPU-hours."]}}